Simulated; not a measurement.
{"formula": "BaCa4Au2", "space_group": "P2_1/m", "property": "plasma frequency and Fermi velocity", "method": {"name": "r²SCAN", "program": "The DFT code and BoltzTraP2 26.3.1", "known_error": "In our tests on 28 metals, its plasma frequencies missed the measured ones by 13% in the median and were mostly too high, most of all in the magnets Fe and FeSn, at 1.7 and 2.6 times the measured."}, "notes": ["BoltzTraP2 interpolated the bands from 2553 irreducible k-points. The sums over the Fermi surface are at 300 K, without spin–orbit coupling. The plasma frequency is Drude's, unscreened. All electrons are taken to have one mean free path λ, which isn't calculated. Correlations that make electrons heavier are left out."], "structure": {"cell": {"a": 8.221, "b": 6.875, "c": 9.124, "beta": 113.16}, "sites": [["Ba", "2e", 0.0093, 0.25, 0.3406], ["Ca", "2e", 0.3376, 0.25, 0.7744], ["Ca", "2e", 0.6159, 0.25, 0.4863], ["Ca", "4f", 0.2486, 0, 0.0783], ["Au", "2e", 0.5851, 0.25, 0.1283], ["Au", "2e", 0.9799, 0.25, 0.7957]], "relaxed_in": "r²SCAN", "starting_structure": "a calculated one from the Alexandria database"}, "values": {"plasma_frequency_eV": 2.37, "rms_fermi_velocity_1e5_m_per_s": 2.89, "resistivity_times_mean_free_path_1e-16_ohm_m2": 27.7, "lowest_plasma_frequency_eV": 2.19, "highest_plasma_frequency_eV": 2.54, "resistivity_times_mean_free_path_along_best_axis_1e-16_ohm_m2": 25.6, "resistivity_times_mean_free_path_along_worst_axis_1e-16_ohm_m2": 31.7}, "ground_state": {"method": "r²SCAN", "program": "dft", "energy_above_hull_meV_per_atom": 60, "magnetic_order": "none"}, "notes_on_the_results": {"notes": ["The plasma frequency is 2.54 eV along b, 2.36 at 8° from a and 2.19 at 8° from the normal to the ab plane, with a root mean square of 2.37. On their own k-mesh, these sums have 0.87 states per eV and atom at the Fermi level.", "The resistivity times λ is 25.6 × 10⁻¹⁶ Ω m² along b, 26.6 at 14° from a and 31.7 at 14° from the normal to the ab plane, with a harmonic mean of 27.7."]}, "run_times": {"this_property": ["r²SCAN single point with band energies, 11 runs (14 atoms, 100 k-points): from 14 s (bands at 53 k-points) to 58 s (bands at 936 k-points) on 16 vCPUs, summing to 7.1 min.", "BoltzTraP2, band interpolation and Boltzmann transport, 5 runs (14 atoms, 8 bands): from 4 s (53 irreducible k-points) to 41 s (2,553 irreducible k-points) on 4 vCPUs (AMD EPYC), summing to 61 s.", "Together these used 2.0 vCPU-hours."]}}